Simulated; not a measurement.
{"formula": "Cs8HfMo6O24", "space_group": "C2/m", "property": "effective masses", "method": {"name": "r²SCAN without spin–orbit coupling or phonons, as the bare bands' conductivity masses, averaged over each edge's carriers at 300 K", "program": "The DFT code and BoltzTraP2 26.3.1"}, "notes": ["A carrier's mass is the harmonic mean over directions.", "The distance to the next band is the least at one k-point, among the states within 0.1 eV of the edge.", "A density-of-states mass gives the effective density of states at 300 K, and can lie under the conductivity mass where a band isn't parabolic.", "Values are capped at 50 mₑ. A heavier mass is only rough, and the interpolation's noise can make it far too light.", "Coordinates of k are in the reciprocal axes of the conventional cell.", "The remaining notes are on the crystal's structure and ground state.", "In a wide-gap oxide of Ti, V, Nb, Ta, Mo or W, the gap in r²SCAN is typically 0 to 15% below the measured edge of absorption, by our tests."], "caution": "Some of these results are doubtful; see the notes after them.", "structure": {"cell": {"a": 10.402, "b": 19.479, "c": 8.347, "beta": 108.91}, "sites": [["Cs", "4g", 0, 0.3357, 0], ["Cs", "4i", 0.2121, 0, 0.1489], ["Cs", "8j", 0.1916, 0.3268, 0.6111], ["Hf", "2c", 0, 0, 0.5], ["Mo", "4i", 0.379, 0, 0.7036], ["Mo", "8j", 0.1011, 0.1535, 0.7815], ["O", "4i", 0.2095, 0, 0.5386], ["O", "4i", 0.3528, 0, 0.899], ["O", "8j", 0.0096, 0.2238, 0.2742], ["O", "8j", 0.0141, 0.0741, 0.6849], ["O", "8j", 0.0256, 0.4277, 0.3126], ["O", "8j", 0.1691, 0.1453, 0.0022], ["O", "8j", 0.2341, 0.171, 0.7039]], "relaxed_in": "r²SCAN", "starting_structure": "a calculated one from the Materials Cloud three-dimensional crystals database, as copied in the data set Massive Atomic Diversity"}, "values": {"electron_mass_mₑ": 9.3, "electron_masses_by_direction_mₑ": {"at 16° from the normal to the bc plane": 4.0, "at 16° from c": 23, "along b": 35}, "electron_density_of_states_mass_mₑ": 9.5, "effective_density_of_conduction_states_at_300_K_per_cm3": 7.4e+20, "conduction_bottom_at": "zone-boundary point k = (0.5, 0.5, 0)", "distance_to_the_next_conduction_band_eV": 0.0, "hole_mass_mₑ": "over 50", "hole_masses_by_direction_mₑ": {"at 5° from c": 35, "along b": "over 50", "at 5° from the normal to the bc plane": "over 50"}, "hole_density_of_states_mass_mₑ": 13, "effective_density_of_valence_states_at_300_K_per_cm3": 1.1e+21, "valence_top_at": "zone-boundary point k = (0, 1, 0)", "distance_to_the_next_valence_band_eV": 0.07}, "ground_state": {"method": "r²SCAN", "program": "dft", "energy_above_hull_meV_per_atom": 0, "magnetic_order": "none"}, "notes_on_the_results": {"notes": ["Holes, whose edge lies at the zone-boundary point k = (0, 1, 0): 34.7 mₑ at 5° from c, 67 along b and 120 at 5° from the normal to the bc plane, with a harmonic mean of 57. Their density-of-states mass, with all bands and valleys, is 12.7 mₑ. At the edge's own wavevector, the next band lies 0.09 eV lower. Among the states within 0.1 eV of the edge, that vertical distance falls to about 0.07 eV."], "on_the_method": {"known_error": "We have no test on bands as narrow as its electrons' and holes', whose masses depend strongly on the functional, and whose real carriers often hop as small polarons."}}, "run_times": {"this_property": ["r²SCAN single point with band energies, 5 runs (39 atoms, 12 k-points): from 11 s (bands at 9 k-points) to 2.2 min (bands at 320 k-points) on 16 vCPUs (AMD EPYC), summing to 6.0 min.", "BoltzTraP2, band interpolation and Boltzmann transport (39 atoms, 25 bands, 153 irreducible k-points): 9 s on 4 vCPUs (AMD EPYC).", "Together these used 96 vCPU-minutes."]}}